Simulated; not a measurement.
{"formula": "Pt2AlSn4", "space_group": "R-3m", "property": "electric field gradients and quadrupole couplings", "method": {"name": "r²SCAN", "program": "dft", "known_error": "These runs use's own PAW data, which differ from the ground state's."}, "notes": ["The gradients are for atoms at rest. Vzz is the tensor's principal value of largest size. A coupling is the size of eQVzz/h, for the isotope's tabulated quadrupole moment Q (Stone, IAEA, INDC(NDS)-0833, 2021). A site's number counts its element's sites in the structure's order.", "Spin–orbit coupling is left out, which can move the gradients at and beside Pt and Sn. In our tests it moved some heavy elements' by next to nothing, and Bi's in Bi₂Se₃ by over half.", "We haven't compared a gradient at Pt with measurement, so the known error doesn't cover it.", "The remaining notes are on the crystal's structure and ground state.", "r²SCAN puts grey tin, the reference for Sn, about 0.1 eV per atom too far below white tin, the metal (against the real difference in Mehl et al., arXiv:2010.07168). So a metal's formation energy can be about 0.1 eV too high for each Sn atom, as our fit to measured intermetallics also finds, with a wide scatter. That changes its energy above the hull only where elemental Sn is a competing phase."], "caution": "Some of these results are doubtful; see the notes after them.", "structure": {"cell": {"a": 4.504, "c": 26.17}, "sites": [["Pt", "6c", 0, 0, 0.0961], ["Al", "3a", 0, 0, 0], ["Sn", "6c", 0, 0, 0.203], ["Sn", "6c", 0, 0, 0.3852]], "relaxed_in": "r²SCAN", "starting_structure": "a calculated one from the Alexandria database"}, "values": {"sites": {"Pt": {"Vzz_1e21_V_per_m2": -0.66, "asymmetry": 0.0, "Vzz_axis": "along c (along its bonds to Al and Sn)"}, "Al": {"Vzz_1e21_V_per_m2": -4.63, "asymmetry": 0.0, "isotope": "27Al", "quadrupole_coupling_size_MHz": 16.4, "highest_NQR_line_MHz": 4.92}, "Sn1": {"Vzz_1e21_V_per_m2": 2.7, "asymmetry": 0.0}, "Sn2": {"Vzz_1e21_V_per_m2": 0.48, "asymmetry": 0.0}}}, "ground_state": {"method": "r²SCAN", "program": "dft", "energy_above_hull_meV_per_atom": 87, "magnetic_order": "none"}, "notes_on_the_results": {"notes": ["At Pt, a coarser mesh of k-points changes the gradient by 15%.", "By Löwdin's projections in the DFT code, Pt's d orbitals hold 9.04 electrons, and dxy + dx²−y² − (dxz + dyz)/2 − dz² is +0.02, with z along the axis of Vzz. These counts move charge from anions to cations, so they compare only between sites with like neighbours, and to about 0.03 electron. A positive imbalance makes Vzz more positive, but uneven p orbitals, which aren't counted, often outweigh it.", "The gradient at Pt is what is left of large parts that cancel.", "At Al, Sn1 and Sn2, a coarser mesh of k-points may change the gradient by up to a quarter, or by 0.04 × 10²¹ V/m² where it is small."]}, "run_times": {"this_property": ["r²SCAN single point with electric field gradients (7 atoms, 2,916 k-points): 90 s on 4 vCPUs (Intel Xeon).", "r²SCAN single point with electric field gradients on a coarser k-mesh as a check (7 atoms, 1,372 k-points): 30 s on 4 vCPUs (Intel Xeon).", "r²SCAN single point (7 atoms, 722 k-points): 14 s on 4 vCPUs (AMD EPYC).", "Together these used 8.9 vCPU-minutes."]}}